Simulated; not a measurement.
{"formula": "Hg2CdSe3", "space_group": "Cc", "property": "effective masses", "method": {"name": "HSE06 with spin–orbit coupling and without phonons, as the bare bands' conductivity masses, averaged over each edge's carriers at 300 K", "program": "dft"}, "caution": "Some of these results are doubtful; see the notes after them.", "structure": {"cell": {"a": 7.507, "b": 13.003, "c": 7.514, "beta": 109.53}, "sites": [["Hg", "4a", 0.001, 0.0832, 0.0008], ["Hg", "4a", 0, 0.2505, 0.5], ["Cd", "4a", 0.5001, 0.0833, 0.4993], ["Se", "4a", 0.3737, 0.4163, 0.1246], ["Se", "4a", 0.377, 0.082, 0.1266], ["Se", "4a", 0.3762, 0.249, 0.6243]], "relaxed_in": "r²SCAN+rVV10", "starting_structure": "a calculated one from the Alexandria database"}, "values": {"electron_mass_mₑ": 0.039, "electron_mass_in_the_lightest_direction_mₑ": 0.038, "electron_mass_in_the_heaviest_direction_mₑ": 0.041, "electron_density_of_states_mass_mₑ": 0.033, "effective_density_of_conduction_states_at_300_K_per_cm3": 1.5e+17, "hole_mass_mₑ": null}, "ground_state": {"method": "r²SCAN+rVV10", "program": "dft", "energy_above_hull_meV_per_atom": 20, "magnetic_order": "none"}, "notes_on_the_results": {"notes": ["Electrons at 300 K, from the DFT code's levels in HSE06, with spin–orbit coupling. The sums are on a k-mesh of 242,208 points, which is filled where there are carriers. HSE06's levels were found at 161 distinct points, and give a gap of 0.26 eV. The electrons lie in one valley at Γ.", "Over all their valleys, the conductivity mass is 0.038 mₑ at 31° from c, 0.039 along b and 0.041 at 31° from the normal to the bc plane, with a harmonic mean of 0.039. The density-of-states mass is 0.033 mₑ, and so the complexity factor is 0.8, which is that mass over the conductivity mass's harmonic mean in all three directions, both unrounded, to the power 3/2. Among the calculated states within 0.1 eV of the edge, the next band lies at least 1.84 eV higher at the same wavevector.", "By our limits, HSE06 was made self-consistent on a thinned k-mesh here. In our tests such a mesh left light masses up to 18% off where the direct gap was under 0.8 eV.", "The least direct gap is only 0.26 eV. Light masses often go nearly as that gap, and then share HSE06's error in it. Their mean at 300 K can be well above the mass at the edge itself.", "Holes at 300 K, from the DFT code's levels in HSE06, with spin–orbit coupling. The sums are on a k-mesh of 52,224 points, which is filled where there are carriers. HSE06's levels were found at 1,749 distinct points, and give a gap of 0.26 eV. The holes lie in one valley at Γ.", "Over all their valleys, the conductivity mass is 0.63 mₑ at 18° from c, 0.64 along b and 0.69 at 18° from the normal to the bc plane, with a harmonic mean of 0.65. The density-of-states mass is 0.89 mₑ, and so the complexity factor is 1.6, which is that mass over the conductivity mass's harmonic mean in all three directions, both unrounded, to the power 3/2. Somewhere among the calculated states within 0.1 eV of the edge, the band meets the next.", "The holes' figures aren't settled, and so give no value, since the sums were checked on no finer k-mesh, which would pass the 2,500 k-points at which we stop.", "The remaining notes are on the crystal's structure and ground state.", "The ground state's bands, in r²SCAN+rVV10, touch or overlap only slightly, and that functional can close a real gap."], "on_the_method": {"known_error": "We have no test on so narrow a gap, and in our tests on 15 crystals without moments and with gaps over 1 eV, HSE06's electron masses were typically 10% from the measured ones, while holes' are less sure."}}, "run_times": {"this_property": ["HSE06 single point (12 atoms, 48 k-points): 25 s on 32 vCPUs (AMD EPYC).", "HSE06 single point with band energies, 2 runs (12 atoms, 48 k-points, bands at 5 k-points): 44 to 52 s each on 32 vCPUs (AMD EPYC).", "r²SCAN single point with band energies, 2 runs (12 atoms, 3×3×3 k-mesh, bands at 52 k-points): 13 to 15 s each on 16 vCPUs (AMD EPYC).", "HSE06+SOC single point with band energies, 248 runs (12 atoms, 18 k-points): from 2.3 min (bands at 1 k-point) to 12 min (bands at 8 k-points) on 32 vCPUs (AMD EPYC), summing to 25 h.", "Together these used 802 vCPU-hours."]}}